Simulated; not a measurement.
{"formula": "PtGeSe3", "space_group": "C2/m", "property": "orbital make-up of the electronic states", "method": {"name": "r²SCAN+rVV10, with Löwdin's projections of the states", "program": "our DFT code", "known_error": "In our tests on 61 crystals, our DFT code and VASP agreed within 0.05 eV on a centre and 1 point on a share nine times in ten, but another choice of orbitals often changes a share by 10 to 60% of itself, and typically moves a centre by 0.1 eV, or by 0.3 for an early metal's d and 0.7 for a metal's p."}, "notes": ["Our DFT code projects the states on free atoms' orbitals, made orthogonal by Löwdin's method, and our own script averages over energy, so counts and shares are approximate.", "A shell's centre is the mean energy of the middle 80% of its filled states, over all its element's atoms, and its marks are the means around their 10% and 90% points. Its count includes its share of the bonds, so a formally empty shell has one too.", "Energies are from the valence-band top, and states are counted down to −12 eV, or −17 for Ge 4s, Ge 4p and Se 4p. A shell may have gaps between its marks, so its centre is a mean and needn't be a level. Weight in a distant band can pull a mark far out, and the centre too.", "The shares of the highest filled and the lowest empty state are means over any states that are degenerate with them. Those within 0.3 eV can differ, since a flatter band nearby can outweigh that state.", "The rest of the states lies in shells that aren't named, such as most elements' outer s, or in no orbital, as between the atoms. Most metals' empty p shells aren't projected on, so their neighbours' counts and shares take in part of that weight.", "These states are calculated without spin–orbit coupling, which would split Pt 5d and Se 4p."], "caution": "The crystal's structure or ground state is in some doubt; see the notes after the results.", "structure": {"cell": {"a": 14.92, "b": 3.645, "c": 9.532, "beta": 107.72}, "sites": [["Pt", "4i", 0.1195, 0, 0.4749], ["Ge", "4i", 0.4169, 0, 0.1936], ["Se", "4i", 0.1289, 0, 0.9721], ["Se", "4i", 0.3189, 0, 0.3513], ["Se", "4i", 0.4155, 0, 0.7042]], "relaxed_in": "r²SCAN+rVV10", "starting_structure": "a calculated one from the Open Quantum Materials Database"}, "values": {"filled_shells": {"Pt 5d": {"electrons_per_atom": 8.8, "centre_eV": -2.56, "lower_mark_eV": -5.2, "upper_mark_eV": -1.0}, "Ge 4s": {"electrons_per_atom": 1.3, "centre_eV": -9.79, "lower_mark_eV": -14.7, "upper_mark_eV": -5.5}, "Ge 4p": {"electrons_per_atom": 2.3, "centre_eV": null, "lower_mark_eV": null, "upper_mark_eV": -2.1}, "Se 4p": {"electrons_per_atom": 4.3, "centre_eV": -3.26, "lower_mark_eV": -6.4, "upper_mark_eV": -0.9}}, "shares_within_0.3_eV_of_the_valence_band_top_percent": {"Se 4p": 69, "Pt 5d": 27, "Ge 4p": 1, "the rest": 3}, "shares_within_0.3_eV_of_the_conduction_band_bottom_percent": {"Se 4p": 51, "Ge 4s": 29, "Pt 5d": 3, "Ge 4p": 2, "the rest": 15}, "shares_of_the_highest_filled_state_percent": {"Se 4p": 72, "Pt 5d": 25, "the rest": 2}, "shares_of_the_lowest_empty_state_percent": {"Se 4p": 50, "Ge 4s": 30, "Pt 5d": 2, "Ge 4p": 2, "the rest": 16}}, "ground_state": {"method": "r²SCAN+rVV10", "program": "our DFT code", "energy_above_hull_meV_per_atom": 80, "magnetic_order": "none"}, "notes_on_the_results": {"notes": ["Part of Ge 4p lies far down, among the s bands, which pull its lower mark down to −13.6 eV, and can pull its centre too, which comes out at −5.78 eV, so neither is given as a value.", "The remaining notes are on the crystal's structure and ground state.", "The crystal's relaxation moved far from the starting structure.", "At its size, the gap in r²SCAN+rVV10 is typically 20 to 40% too narrow, by our tests, and can be under half the real one."]}, "run_times": {"this_property": ["Our DFT code, r²SCAN+rVV10 single point with density of states (10 atoms, 256 k-points, 1,536-point k-mesh for the density of states): 48 s on 16 vCPUs (AMD EPYC)."]}}